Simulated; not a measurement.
{"formula": "ZrMnSi2", "space_group": "Immm", "property": "surface energy and work function", "of": {"face": "(0 1 1)", "terminations": ["Si, with Mn at 0.33 Å beneath it as cut", "Zr, with Mn2Si4 at 1.17 Å beneath it as cut"]}, "method": {"name": "r²SCAN on a slab", "program": "dft", "known_error": "In our r²SCAN tests on four faces of Fe and Ni, work functions were 0.25 to 1.0 eV too low, and Fe's mean surface energy matched measurement; other magnets' are untested."}, "notes": ["The slab was started in the crystal's magnetic order, and no other was tried at the face.", "The surface stress is rough: in our test on one face of a metal, it went from 0.8 to 1.9 N/m with the mesh and the thickness.", "The moments are sizes, for each element's outermost atoms, however deep those lie. Each is within a sphere whose radius is about 0.4 of its atom's shortest bond, so a change in that bond at the face changes the value by that alone.", "The slab's two sides differ, so its energy and stress are their means, and any pair of numbers is in the order of the terminations.", "The slab is bare and stoichiometric. A learned potential (PET-OMat) chose its cut and starting positions, from which r²SCAN relaxed it, with its middle held. A reconstruction may have been missed, and no other thickness was tried.", "The remaining notes are on the crystal's structure and ground state.", "r²SCAN can give a metal moments that are too large, or that the real one lacks, and can choose the wrong order."], "values": {"mean_surface_energy_J_per_m2": 2.0, "work_function_eV": [4.45, 3.47], "mean_tensile_surface_stress_averaged_over_directions_N_per_m": 0.8, "outer_atoms_move_out_from_slab_middle_A": [{"Si": -0.03}, {"Zr": -0.24}], "moment_within_spheres_of_topmost_atoms_μB": [{"Mn": 3.77}, {"Mn": 3.21}], "their_moment_within_spheres_in_the_crystal_μB": [{"Mn": 2.45}, {"Mn": 2.25}]}, "structure": {"cell": {"a": 5.163, "b": 7.913, "c": 17.412}, "sites": [["Zr", "4i", 0, 0, 0.1408], ["Zr", "8l", 0, 0.2571, 0.4055], ["Mn", "4g", 0, 0.2518, 0], ["Mn", "8k", 0.25, 0.25, 0.25], ["Si", "4e", 0.2593, 0, 0], ["Si", "4f", 0.2601, 0.5, 0], ["Si", "4i", 0, 0, 0.2977], ["Si", "4j", 0.5, 0, 0.2117], ["Si", "8l", 0, 0.3518, 0.1384]], "relaxed_in": "r²SCAN", "starting_structure": "a measured one from the Crystallography Open Database", "slab": {"atoms": 96, "thickness_A": 14.4, "surface_cell": {"a": 5.16, "b": 19.13, "gamma": 90.0}}}, "ground_state": {"method": "r²SCAN", "program": "dft", "energy_above_hull_meV_per_atom": 8, "magnetic_order": "antiferromagnetic"}, "notes_on_the_results": {"notes": ["The cut breaks 14.2 Mn–Si (2.38 to 2.54 Å), 14.2 Zr–Si (2.77 to 2.89 Å), 8.1 Zr–Mn (3.03 to 3.06 Å), 6.1 Zr–Zr (3.29 to 3.32 Å) and 2.0 Si–Si (2.35 Å) bonds per nm², for the two new faces together.", "Another cut of this face gives 2.08 J/m², as the mean of its two sides."]}, "run_times": {"this_property": ["The learned potential PET-OMat, first guess at the structure, which DFT may not use (48 atoms): 10 s on 4 vCPUs (Intel Xeon).", "The learned potential PET-OMat, screening and relaxations of candidate slabs, 4 runs: from 2.6 min (at most 96 atoms, 1 face) to 3.9 min (at most 160 atoms, 5 faces) on 16 vCPUs, summing to 12 min.", "r²SCAN relaxation in a fixed cell (144 atoms, 10 k-points, spin-polarised, cell with vacuum, 6 steps): 6.3 min on 32 vCPUs (AMD EPYC).", "r²SCAN relaxation in a fixed cell, 4 runs (spin-polarised, cell with vacuum): from 4.0 min (48 atoms, 35 k-points, 7 steps) to 8.8 min (96 atoms, 14 k-points, 6 steps) on 16 vCPUs (AMD EPYC), summing to 26 min.", "r²SCAN single point, 6 runs (spin-polarised): from 2.8 min (48 atoms, 297 k-points) to 11 min (144 atoms, 21 k-points, cell with vacuum) on 16 vCPUs (AMD EPYC), summing to 34 min.", "r²SCAN single point (48 atoms, 357 k-points, spin-polarised): 3.2 min on 16 vCPUs (AMD EPYC).", "r²SCAN single point (48 atoms, 308 k-points, spin-polarised): 7 s on one H100 GPU.", "Together these used 23 vCPU-hours and 7 s of an H100.", "These runs were for 5 cuts of its faces together."]}}